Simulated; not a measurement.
{"formula": "Rh2UO6", "space_group": "P4_2/mnm", "property": "spin–orbit splittings at the band edges", "method": {"name": "r²SCAN with spin–orbit coupling", "program": "dft", "known_error": "In our tests on 11 semiconductors with no atom heavier than tellurium, r²SCAN's split-off energies were typically 5% under the measured ones (in Carrier and Wei, arXiv:cond-mat/0403409), while its gaps are usually too narrow, and its spin splittings have had only one test against measurement (Sakano et al., arXiv:1205.3005)."}, "notes": ["The bands, and so the gap, were made self-consistent with spin–orbit coupling, with no atom moved.", "The crystal has an inversion, which with time reversal keeps every level twofold, so no band's spins are split.", "Coordinates of k are in the reciprocal axes of the conventional cell.", "The remaining notes are on the crystal's structure and ground state.", "Where empty 5f levels set the gap, that in r²SCAN can be far narrower than a hybrid functional's, and we haven't tested it against measurement.", "With spin–orbit coupling a gap in r²SCAN is usually too narrow, so it needn't be nearer the real one than the gap without."], "values": {"r²SCAN_gap_without_the_coupling_eV": 0.65, "r²SCAN_gap_with_the_coupling_eV": 0.5, "valence_top_at": "near k = (0.41, 0, 0)", "conduction_bottom_at": "near k = (0.34, 0.34, 0)", "valence_spin_splitting_meV": 0, "valence_spin_splitting_coefficient_α_eV_Å": 0, "conduction_spin_splitting_meV": 0, "conduction_spin_splitting_coefficient_α_eV_Å": 0}, "structure": {"cell": {"a": 4.765, "c": 9.367}, "sites": [["Rh", "4e", 0, 0, 0.3304], ["U", "2a", 0, 0, 0], ["O", "4f", 0.3131, 0.3131, 0], ["O", "8j", 0.2985, 0.2985, 0.3322]], "relaxed_in": "r²SCAN", "starting_structure": "a calculated one from the Materials Project"}, "ground_state": {"method": "r²SCAN", "program": "dft", "energy_above_hull_meV_per_atom": 0, "magnetic_order": "none"}, "notes_on_the_results": {"notes": ["Without the coupling, neither edge is a threefold level that lies clear of the other bands, so no split-off energy is given."]}, "run_times": {"this_property": ["r²SCAN+SOC single point with band energies (18 atoms, 64 k-points, with a search for the band edges over many further k-points): 3.3 min on 16 vCPUs (AMD EPYC)."]}}